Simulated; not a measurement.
{"formula": "PtHg2", "space_group": "P4/mmm", "property": "sound speeds, the Debye temperature, and rough estimates of the thermal conductivity", "method": {"name": "Christoffel's equation for sound, starting from the crystal as relaxed in LAK", "program": "VASP 6.6.1", "run_in": "LAK", "by_quantity": ["Debye temperature, longitudinal speed of sound, transverse speed of sound: LAK, from the elastic constants"], "in_general": "The elastic constants, from strained cells in the ground state's own method, give the speeds and the Debye temperature. Cahill's model gives the conductivity of a glass, and Slack's formula a rough one for the crystal, with no scattering calculated and the anharmonicity guessed from Poisson's ratio. In our test on 51 measured crystals, with r²SCAN's elastic constants, Slack's was typically off by a factor of 2.6, either way. The ground state's own program gives the stresses. Our own scripts fit the elastic constants to them, and apply the published formulas."}, "values": {"longitudinal_sound_speed_of_a_polycrystal_in_km/s": 2.53, "shear_sound_speed_of_a_polycrystal_in_km/s": 1.12, "Debye_mean_of_the_sound_speeds_in_km/s": 1.22, "highest_sound_speed_in_any_direction_in_km/s": 3.22, "lowest_sound_speed_in_any_direction_in_km/s": 0.81, "acoustic_impedance_of_a_polycrystal_in_MRayl": 34.0, "Debye_temperature_from_the_elastic_constants_in_K": 125, "least_lattice_thermal_conductivity_at_300_K_by_Cahill's_model_in_W/(m_K)": 0.31, "lattice_thermal_conductivity_at_300_K_by_Slack's_formula_in_W/(m_K)": null}, "structure": {"cell": {"a": 4.926, "c": 3.039}, "sites": [["Pt", "1a", 0, 0, 0], ["Hg", "2e", 0, 0.5, 0.5]], "relaxed_in": "LAK", "starting_structure": "a measured one from the Crystallography Open Database"}, "notes_on_the_results": {"notes": ["Sound, from the elastic constants by VASP's LAK: in a polycrystal 2.53 km/s lengthwise and 1.12 in shear, from a bulk modulus of 63.6 GPa, a shear modulus of 16.9 GPa and a density of 13.43 g/cm³. Its acoustic impedance is 34.0 MRayl.", "The three waves' speeds in km/s are 2.68, 0.90 and 0.81 along a; 3.22, 0.90 and 0.90 along c. Over all directions they range from 0.81 to 3.22.", "Debye temperature: 125 K, from a mean speed of 1.22 km/s, which is over the single crystal's directions and weights the slowest waves most.", "Cahill's model gives 0.31 W/(m K) at 300 K for the conductivity that its lattice would have as a glass, which is roughly the least that it could have.", "In LAK it is a metal, whose electrons carry and scatter heat, so Slack's estimate is left out."]}, "run_times": {"this_calculation": ["The learned potential PET-OMat, finite-difference Hessian to precondition DFT's relaxation, 4 runs (3 atoms): 1 s each on 4 vCPUs (Intel Xeon), summing to 4 s.", "VASP, LAK relaxation in a fixed cell for the elastic constants, 4 runs (3 atoms, 5,400 k-points, 1 step): 99 s to 12 min each on 32 vCPUs (AMD EPYC), summing to 24 min.", "Together these used 13 vCPU-hours."]}}